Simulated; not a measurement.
{"formula": "CuZn2InSe4", "space_group": "I-42m", "property": "point defect", "of": {"defect": "interstitial H"}, "method": {"name": "r²SCAN supercell at one k-point, searched from several starting structures in PBEsol, corrected for its size, and set against HSE06's band edges", "program": "VASP 6.6.1, with our DFT code for the band edges and the permittivity, and pydefect 0.10.1 for the correction", "known_error": "Hydrogen's levels were 0.07 eV from measured ones on average in eight semiconductors; formation energies were 0.5 eV off for Schottky and Frenkel pairs, nearly all in halides, and a like calculation of neutral oxygen vacancies was 0.8 eV off."}, "notes": ["Charges from +1 to −1 were calculated, in a supercell of 48 atoms whose images lie 10.7 Å apart. There, at one mean-value k-point, away from Γ, VASP relaxed eleven defect structures with PBEsol, and then, with r²SCAN, the best at each charge that the defect held. A relaxation stops, often at its first step in the second functional, once it is predicted to gain under 4 meV more in the first or 8 meV in the second, and that gain is counted. One that runs out of steps may have up to 50 meV left. The size correction (after Kumagai and Oba) uses a static permittivity of 11.0 to 11.2 by axis.", "H₂ is taken as no richer than at 1000 K and 1 bar, and all else is at 0 K.", "Only its likeliest places were calculated, so a lower one may have been missed. Only the nearest neighbours are listed, so longer bonds may be left out.", "The remaining notes are on the crystal's structure and ground state.", "r²SCAN puts Cu's and Ag's filled d levels too high, so such a compound's gap is typically 0.6 to 1.1 eV too narrow, and can close."], "values": {"host_band_gap_eV": 1.43, "stable_charges": [1, -1], "further_charges_may_be_stable": true, "transition_levels": [{"charges": "+1/-1", "above_valence_band_eV": 1.23, "below_conduction_band_eV": 0.21}], "formation_energy_with_fermi_level_at_valence_band_top_eV": {"+1": 0.92, "0": 2.24, "-1": 3.37}, "formation_energy_with_fermi_level_in_mid_gap_eV": 1.63, "growth_for_these_energies": {"favours_the_defect": "most", "chemical_potentials_from_elements_at_0_K_eV": {"H": -0.71}, "in_equilibrium_with": ["H₂ gas at 1000 K and 1 bar"]}, "capture_of_a_carrier": {"charge_before": -1, "captures": "hole", "zero_phonon_line_eV": 1.13, "relaxation_energy_eV": 0.64, "mean_phonon_energy_meV": 9, "huang_rhys_factor": 73.4, "classical_barrier_to_nonradiative_capture_eV": 0.09, "emission_peak_if_radiative_eV": 0.49, "emission_width_at_300_K_eV": 0.43}}, "structure": {"cell": {"a": 5.735, "c": 11.497}, "sites": [["Cu", "2a", 0, 0, 0], ["Zn", "4d", 0, 0.5, 0.25], ["In", "2b", 0, 0, 0.5], ["Se", "8i", 0.2356, 0.2356, 0.1284]], "relaxed_in": "r²SCAN", "starting_structure": "a calculated one from the Materials Project"}, "ground_state": {"method": "r²SCAN", "program": "our DFT code", "energy_above_hull_meV_per_atom": 5, "magnetic_order": "none"}, "notes_on_the_results": {"notes": ["Aligned by the mean electrostatic potential, HSE06's valence-band top lies 0.54 eV below r²SCAN's, and its conduction-band bottom 0.18 eV above r²SCAN's, whose gap is 0.71 eV with the supercell's settings. Unless it is said below, a deep level stays put while those edges move, so its depth changes by that edge's shift.", "The level (+1/−1) takes more than one electron at once, but there the charge 0 lies 0.10 eV higher, so near that a negative U isn't shown.", "At a charge of +1, it has 1 Se at 1.54 Å and 1 Cu at 1.78 Å. At a charge of −1, it has 1 Zn at 1.82 Å and 1 In at 1.91 Å.", "At a charge of −1 the defect can capture a hole from the valence-band top, which frees 1.13 eV. The atoms then move, by 8.5 amu^½ Å in mass-weighted distance, and give 0.64 eV to phonons, so the emission peaks at 0.49 eV. Of that relaxation, 0.05 eV is the correction for the cell's size, mostly for the ions' polarisation beyond it. The motion and its forces are only those within the cell. By the forces that set off that motion, the phonons' mean energy is 9 meV, and so the Huang–Rhys factor is 73. That makes the band 0.18 eV wide at half its height in the cold, and 0.43 eV at 300 K. The two states' parabolas cross 0.09 eV up, which is the classical barrier to capture without light. Any error in HSE06's gap passes into these energies. This capture is at the level (0/−1), 1.13 eV above the valence-band top and 0.31 eV below the conduction-band bottom. That isn't among the levels above, since the state at a charge of 0 misses being stable by 0.10 eV where it comes nearest. In that state, with one unpaired electron and 58% of the atoms' spin on one Cu and one H, it has 1 Cu at 1.59 Å. Stiff modes rule the phonons' mean energy, so the Huang–Rhys factor is a lower bound. In our tests in GaN, this method's emission peaks were 0.15 to 0.9 eV too low."]}, "run_times": {"this_property": ["Our DFT code, r²SCAN single point (8 atoms, 75 k-points): 10 s on 4 vCPUs (AMD EPYC).", "Our DFT code, HSE06 single point (8 atoms, 75 k-points): 33 s on 16 vCPUs (AMD EPYC).", "Our DFT code, r²SCAN single point with band energies (8 atoms, 5×5×5 k-mesh, bands at 4 k-points): 12 s on 4 vCPUs (AMD EPYC).", "Our DFT code, r²SCAN DFPT Γ-point phonons, permittivity and Born charges with their ground state (8 atoms, 200 k-points, further k-points of its own for the field's response): 70 s on 16 vCPUs (AMD EPYC).", "pydefect, finite-size charge corrections, 16 runs: 2 to 3 s each on 4 vCPUs, summing to 35 s.", "Its runs, timed or not, include those on the perfect crystal, and any on an element, but not those behind its hull of competing phases."]}}